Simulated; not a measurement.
{"formula": "CsPbPO4", "space_group": "Pnma", "property": "lattice thermal conductivity", "of": {"temperature_K": 300}, "method": {"name": "the phonons' Boltzmann equation with three-phonon, four-phonon and isotope scattering, and wave-like tunnelling between branches, on forces from r²SCAN", "program": "The DFT code, and phono3py 4.13, with our own scripts for the force constants, the four-phonon rates and the isotopes' scattering", "known_error": "In our test of r²SCAN near 300 K on 7 crystals with such strongly damped phonons, it was typically a factor of 1.4 from the measured value, and mostly too low. Our first tests had four-phonon rates from the quartic constants alone. With this record's method, on r²SCAN's or r²SCAN+rVV10's forces from the DFT code, 68 crystals' conductivities near 300 K lay a median of 12% above their measured values, and missed them by a factor of 1.3 on average. Most of those have no molecular ion."}, "notes": ["The crystal is taken as perfectly ordered, and any mixing of its elements on one kind of site, as in a solid solution, would usually lower the conductivity, and greatly if their masses differ widely.", "The conductivity is a mean over directions, for the perfect lattice as it is at 0 K, whether or not that survives to this temperature.", "The force constants were fitted to the forces in 50 randomly displaced supercells, with Born charges found by perturbation theory with r²SCAN.", "The strongest bonds set the cubic forces' share, which says little of a loosely held atom.", "The carriers' medians are weighted by the heat that each mode carries, and that of the free path needn't be the product of the other two. These medians follow whichever modes still carry the heat, so more scattering can raise them.", "The carriers' speed along a direction is only its part that way, and the figures that name no direction are of the mean.", "Branches are counted from the lowest at each wavevector.", "The phonons' mesh has 225 wavevectors, and a listed mode's share of the heat is that of all its equivalent wavevectors together. The modes nearest Γ also stand for the longer waves that the mesh misses, so their shares, and those of the lowest frequencies, depend on the mesh. The four-phonon rates are sampled at random, so the lifetime and share of a mode that is scattered mostly that way can be far off.", "Tunnelling between branches is in the conductivity, and is left out of the shares of the heat and of the medians.", "Wavevectors q are in the reciprocal axes of the conventional cell.", "The vibrations are calculated without spin–orbit coupling, which can shift them with such heavy atoms.", "The remaining notes are on the crystal's structure and ground state.", "The gap in r²SCAN is typically 20 to 30% too narrow, by our tests.", "With spin–orbit coupling a gap in r²SCAN is usually too narrow, so it needn't be nearer the real one than the gap without."], "caution": "Some of these results are doubtful; see the notes after them.", "structure": {"cell": {"a": 9.956, "b": 5.672, "c": 9.092}, "sites": [["Cs", "4c", 0.0235, 0.25, 0.1492], ["Pb", "4c", 0.1582, 0.25, 0.593], ["P", "4c", 0.3336, 0.25, 0.9129], ["O", "4c", 0.3981, 0.25, 0.7599], ["O", "4c", 0.4432, 0.25, 0.0351], ["O", "8d", 0.2448, 0.0267, 0.9336]], "relaxed_in": "r²SCAN", "starting_structure": "a calculated one from the Materials Project"}, "values": {"conductivity_W_per_m_K": 0.8, "conductivity_by_axis_W_per_m_K": {"a": 0.69, "b": 1.2, "c": 0.53}, "isotopically_pure_conductivity_W_per_m_K": 0.8, "conductivity_in_100_nm_grains_W_per_m_K": 0.73, "conductivity_by_axis_within_one_100_nm_grain_W_per_m_K": {"a": 0.64, "b": 1.1, "c": 0.48}, "frequency_below_which_heat_is_carried_in_100_nm_grains_cm-1": {"50%": 37, "90%": 230}, "percent_of_heat_by_the_lowest_three_branches_in_100_nm_grains": 50, "lattice_thermal_diffusivity_mm2_per_s": 0.48, "isochoric_heat_capacity_MJ_per_m3_K": 1.68, "heat_carriers": {"median_free_path_nm": 4.8, "median_speed_km_per_s": 1.4, "median_lifetime_ps": 3.9, "percent_of_heat_capacity_that_carries_half_the_heat": 2.1}, "heat_carriers_along_the_best_direction": {"median_speed_km_per_s": 1.1, "median_lifetime_ps": 3.1, "percent_of_heat_capacity_that_carries_half_the_heat": 2.5}, "heat_carriers_along_the_worst_direction": {"median_speed_km_per_s": 1.1, "median_lifetime_ps": 5.8, "percent_of_heat_capacity_that_carries_half_the_heat": 0.37}, "frequency_below_which_heat_is_carried_cm-1": {"50%": 32, "90%": 180}, "percent_of_heat_by_frequency_cm-1": {"0 to 50": 67, "50 to 100": 14, "100 to 150": 7, "150 to 200": 3, "200 to 250": 2, "250 to 300": 0, "300 to 350": 0, "350 to 400": 0, "400 to 450": 2, "over 450": 5}, "percent_of_heat_by_branch": {"1": 19, "2": 19, "3": 18, "4": 3, "5": 2, "6": 1, "7 to 84": 39}, "modes_that_carry_the_most_heat": [{"branch": 3, "at": "q = (0, 1/9, 0)", "equivalent_wavevectors": 2, "frequency_cm-1": 23, "speed_km_per_s": 3.4, "lifetime_ps": 13, "percent_of_heat": 3.3}, {"branch": 3, "at": "q = (0, 1/9, 1/5)", "equivalent_wavevectors": 4, "frequency_cm-1": 28, "speed_km_per_s": 2.9, "lifetime_ps": 8.9, "percent_of_heat": 3.0}, {"branch": 3, "at": "q = (0, 0, 1/5)", "equivalent_wavevectors": 2, "frequency_cm-1": 16, "speed_km_per_s": 2.3, "lifetime_ps": 18, "percent_of_heat": 2.4}, {"branch": 2, "at": "q = (0, 1/9, 0)", "equivalent_wavevectors": 2, "frequency_cm-1": 10, "speed_km_per_s": 1.6, "lifetime_ps": 39, "percent_of_heat": 2.1}, {"branch": 2, "at": "q = (0, 0, 1/5)", "equivalent_wavevectors": 2, "frequency_cm-1": 12, "speed_km_per_s": 1.6, "lifetime_ps": 31, "percent_of_heat": 1.9}, {"branch": 3, "at": "q = (1/5, 0, 0)", "equivalent_wavevectors": 2, "frequency_cm-1": 20, "speed_km_per_s": 3.0, "lifetime_ps": 9.4, "percent_of_heat": 1.9}, {"branch": 3, "at": "q = (1/5, 0, 1/5)", "equivalent_wavevectors": 4, "frequency_cm-1": 28, "speed_km_per_s": 2.6, "lifetime_ps": 6.3, "percent_of_heat": 1.8}, {"branch": 2, "at": "q = (1/5, 1/9, 0)", "equivalent_wavevectors": 4, "frequency_cm-1": 18, "speed_km_per_s": 1.8, "lifetime_ps": 14, "percent_of_heat": 1.8}], "heat_capacity_weighted_anharmonic_linewidth_percent_of_frequency": 5.3, "cubic_forces_at_classical_thermal_displacements_percent_of_harmonic": 15, "four_phonon_percent_of_heat_carrying_phonons_scattering": 18, "tunnelling_percent_of_conductivity": 29}, "ground_state": {"method": "r²SCAN", "program": "dft", "energy_above_hull_meV_per_atom": 0, "magnetic_order": "none"}, "notes_on_the_results": {"notes": ["The isotopes' scattering is by Tamura's formula, with each atom's density of modes from our own sum over 11,904 wavevectors, in place of phono3py's widths.", "The four-phonon rates are our own sum of the golden rule. Beside the quartic constants, their amplitude has the cubic ones in second order, which cancel much of the quartic term where stiff bonds swing.", "Resonances, which the three-phonon rates already count, are subtracted from the four-phonon ones, and a rate that then falls below zero is set to zero.", "The conductivity would be 18% higher without four-phonon scattering, and 1% lower in the relaxation-time approximation.", "Our own correction for the longest sound waves, which phono3py's mesh samples poorly, gives 9% of the conductivity.", "The grains' walls are taken to scatter every phonon. The conductivity in grains includes 0.24 W/(m K) of tunnelling, which was calculated again with the walls' scattering added to the modes' widths. The values by axis within one grain include tunnelling.", "Tunnelling isn't calculated again for the mean values without four-phonon scattering and with one isotope of each element, but is held at 0.23 W/(m K).", "By the fitted force constants, the lowest optical mode at Γ is 34 cm⁻¹, moving the atoms mostly along b, with 85% of its kinetic energy on Pb; and the lowest mode of the waves that double the cell, at q = (1/2, 0, 0), is 22 cm⁻¹, moving the atoms mostly along b, with 63% of its kinetic energy on Pb and 24% on Cs. Under 40 cm⁻¹ the fit can be off by tens of cm⁻¹, and can hide a weak instability. A mode can be low because its atoms are heavy, so these shares needn't show which atom is held most loosely.", "At 300 K its phonons are strongly damped. Heat then also shifts their frequencies, which is left out, and can change the value by a third or more.", "A separate calculation of its harmonic spectrum, by frozen waves, found no imaginary mode at its own wavevectors."]}, "run_times": {"this_property": ["Drawing of randomly displaced supercells: 2 s on 4 vCPUs (Intel Xeon).", "r²SCAN single point, 54 runs: from 10 s (84 atoms, 3 k-points) to 34 s (140 atoms, 4 k-points) on 16 vCPUs (AMD EPYC), summing to 18 min.", "r²SCAN DFPT permittivity and Born charges with their ground state (28 atoms, 24 k-points, further k-points of its own for the field's response): 25 s on 16 vCPUs (AMD EPYC).", "phono3py and our own script, phonon Boltzmann transport with three-phonon scattering and randomly sampled four-phonon processes, after a fit of force constants to given forces (28 atoms, 225 three-phonon q-points): 11 min on 16 vCPUs (AMD EPYC).", "Together these used 7.9 vCPU-hours."]}}